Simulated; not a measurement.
{"formula": "TaRuSi", "space_group": "P-62m", "property": "electric field gradients and quadrupole couplings", "method": {"name": "r²SCAN", "program": "dft", "known_error": "In our tests on 74 crystals, 83 quadrupole couplings of various elements lay typically 10% from the measured ones, and within 25% four times in five, though small ones can be far off."}, "notes": ["The gradients are for atoms at rest. Vzz is the tensor's principal value of largest size. A coupling is the size of eQVzz/h, for the isotope's tabulated quadrupole moment Q (Stone, IAEA, INDC(NDS)-0833, 2021). A site's number counts its element's sites in the structure's order.", "Spin–orbit coupling is left out, which can move the gradients at and beside Ta. In our tests it moved some heavy elements' by next to nothing, and Bi's in Bi₂Se₃ by over half."], "caution": "Some of these results are doubtful; see the notes after them.", "structure": {"cell": {"a": 6.332, "c": 3.777}, "sites": [["Ta", "3f", 0.4231, 0, 0], ["Ru", "3g", 0.7516, 0, 0.5], ["Si", "1a", 0, 0, 0], ["Si", "2d", "1/3", "2/3", 0.5]], "relaxed_in": "r²SCAN", "starting_structure": "a calculated one from the Alexandria database"}, "values": {"sites": {"Ta": {"Vzz_1e21_V_per_m2": -8.69, "asymmetry": 0.41, "isotope": "181Ta", "quadrupole_coupling_size_MHz": 666, "highest_NQR_line_MHz": 140}, "Ru": {"Vzz_1e21_V_per_m2": -2.81, "asymmetry": 0.29, "Vzz_axis": "along c", "isotope": "101Ru", "quadrupole_coupling_size_MHz": 31.3, "highest_NQR_line_MHz": 9.24}, "Si1": {"Vzz_1e21_V_per_m2": -2.98, "asymmetry": 0.0}, "Si2": {"Vzz_1e21_V_per_m2": 0.64, "asymmetry": 0.0}}}, "ground_state": {"method": "r²SCAN", "program": "dft", "energy_above_hull_meV_per_atom": 31, "magnetic_order": "none"}, "notes_on_the_results": {"notes": ["By Löwdin's projections, Ru's d orbitals hold 7.41 electrons, and dxy + dx²−y² − (dxz + dyz)/2 − dz² is −0.21, with z along the axis of Vzz. These counts move charge from anions to cations, so they compare only between sites with like neighbours, and to about 0.03 electron. A positive imbalance makes Vzz more positive, but uneven p orbitals, which aren't counted, often outweigh it.", "At Ta, Si1 and Si2, a coarser mesh of k-points may change the gradient by up to a quarter, or by 0.04 × 10²¹ V/m² where it is small.", "The remaining notes are on the crystal's structure and ground state.", "The crystal lies 31 meV per atom above another structure of this formula, one built by analogy with a form of TaFeSi, in space group Pnma."]}, "run_times": {"this_property": ["r²SCAN single point with electric field gradients (9 atoms, 3,718 k-points): 19 s on 16 vCPUs (Intel Xeon).", "r²SCAN single point with electric field gradients (9 atoms, 1,700 k-points): 44 s on 4 vCPUs (Intel Xeon).", "r²SCAN single point (9 atoms, 832 k-points): 37 s on 4 vCPUs (Intel Xeon).", "Together these used 10 vCPU-minutes."]}}